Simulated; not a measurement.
{"formula": "BiAl(BO3)2", "space_group": "C2", "property": "relaxed structure and formation energy", "method": {"name": "r²SCAN", "program": "dft", "known_error": "On oxides and halides in our tests, it missed measured formation enthalpies by 0.07 eV per atom and volumes by 1% on average. Its competing phases and elements may have used one too. Put on one zero, their energies agreed within 0.13 meV per atom in nine of ten, but about one magnetic run in fifty ended in another state."}, "notes": ["The values with spin–orbit coupling rest on a further run, with no atom moved. All the others leave it out. In our tests on four compounds of Pb, formation energies lay 0.12 eV per atom below measured enthalpies on average without the coupling, and 0.03 below with it.", "The hull is built from a list of measured and predicted phases of these elements, in the same method. Most of those were relaxed by a learned potential and then loosely by DFT, which in a few left the potential's cell as it was.", "Without spin–orbit coupling, which lowers free atoms of Tl, Pb, Bi and Po, the cohesive energy is too high.", "A label such as O1 counts that element's sites, in the structure's order.", "Our list of phases has no other structure of this formula, so none was compared.", "With spin–orbit coupling a gap in r²SCAN is usually too narrow, so it needn't be nearer the real one than the gap without."], "values": {"formation_energy_eV_per_atom": -2.458, "energy_above_hull_meV_per_atom": 26, "cohesive_energy_eV_per_atom": 5.99, "band_gap_eV": 4.64, "gap_is_direct": false, "least_direct_gap_eV": 5.12, "density_g_per_cm3": 4.35, "volume_Å3_per_atom": 13.48, "magnetic_order": "none", "formation_energy_with_spin_orbit_eV_per_atom": -2.411, "band_gap_with_spin_orbit_eV": 4.28, "least_direct_gap_with_spin_orbit_eV": 4.45, "dimensions_of_bonding": 3, "is_polar": true, "nearest_neighbours_Å": {"B–O": 1.34, "Al–O": 1.72, "Bi–O": 2.11}, "neighbours": {"Bi": "6 O (2 at 2.11, 2 at 2.36 and 2 at 2.85 Å)", "Al": "4 O (2 at 1.72 and 2 at 1.77 Å) [AlO₄ tetrahedron, angles 105 to 114°]", "B": "3 O (1 at 1.34, 1 at 1.37 and 1 at 1.40 Å)", "O1": "1 B at 1.40 Å, 1 Al at 1.77 Å (B–O–Al 123°) and 1 Bi at 2.36 Å", "O2": "1 B at 1.34 Å and 1 Al at 1.72 Å (B–O–Al 134°)", "O3": "1 B at 1.37 Å and 2 Bi at 2.11 and 2.85 Å"}, "shortest_distances_of_other_pairs_Å": {"Bi–B": 3.09, "Bi–Al": 3.73}, "lowest_mixture_of_other_formulas": [{"formula": "BiAl3(BO3)4", "space_group": "R32", "share_of_atoms": 0.483, "formation_energy_eV_per_atom": -2.733, "structure_is_from": "the Materials Project"}, {"formula": "Bi3B5O12", "space_group": "Pnma", "share_of_atoms": 0.414, "formation_energy_eV_per_atom": -2.15, "structure_is_from": "the Materials Project"}, {"formula": "Bi2Al4O9", "space_group": "Pbam", "share_of_atoms": 0.103, "formation_energy_eV_per_atom": -2.661, "structure_is_from": "the Materials Project"}], "energy_above_that_mixture_meV_per_atom": 26}, "structure": {"cell": {"a": 7.521, "b": 5.416, "c": 6.883, "beta": 105.89}, "sites": [["Bi", "2a", 0, 0, 0], ["Al", "2b", 0, 0.7325, 0.5], ["B", "4c", 0.2474, 0.5785, 0.2807], ["O", "4c", 0.1011, 0.9245, 0.7102], ["O", "4c", 0.1571, 0.5525, 0.4228], ["O", "4c", 0.2059, 0.7332, 0.1169]], "relaxed_in": "r²SCAN", "before_relaxation": {"source": "a calculated one, made by putting other elements into a structure from the Materials Project or the Crystallography Open Database and relaxing it with the learned potential PET-OMat", "space_group": "C2", "cell": {"a": 7.56, "b": 5.562, "c": 7.118, "beta": 103.06}, "sites": [["Bi", "2a", 0, 0, 0], ["Al", "2b", 0, 0.7772, 0.5], ["B", "4c", 0.2486, 0.6059, 0.278], ["O", "4c", 0.0975, 0.9571, 0.706], ["O", "4c", 0.1583, 0.6007, 0.421], ["O", "4c", 0.2085, 0.7371, 0.108]]}}, "notes_on_the_results": {"notes": ["DFT reaches this structure both by itself and after a learned potential has taken the relaxation's first steps. No distortion of lower symmetry was looked for, except any that an order of spins or orbitals brings, so the crystal may be unstable against one.", "Through its 6 O, Bi shares edges with 2 B, and corners with 4 Bi (Bi–O–Bi 138°), 2 Al and 2 B. Through its 4 O, Al shares corners with 2 Bi and 4 B. Through its 3 O, B shares an edge with 1 Bi, and corners with 1 Bi and 2 Al.", "The formation energy is relative to rhombohedral Bi, fcc Al, α-rhombohedral B and O₂ molecules.", "No moments survive from a start with parallel spins.", "The band gap is indirect, from the zone-boundary point k = (1, 0, −0.5) to the zone-boundary point k = (0, 0, 0.5). The least direct gap lies at the zone-boundary point k = (1, 0, 0). Here k is in the reciprocal axes of the conventional cell.", "Without spin–orbit coupling, a wide gap in r²SCAN of an oxide of Bi is typically within about 10% of the measured edge of absorption."]}, "run_times": {"relaxation_and_ground_state": ["The learned potential PET-MAD, first guess at the structure, which DFT may not use (10 atoms): 13 s on 4 vCPUs (Intel Xeon).", "r²SCAN single point, 4 runs (10 atoms): from 5 s (48 k-points) to 19 s (300 k-points) on 4 vCPUs, summing to 57 s.", "r²SCAN relaxation, 2 runs (10 atoms): 12 s (48 k-points, 8 steps) and 13 s (75 k-points, 9 steps) on 4 vCPUs (Intel Xeon).", "r²SCAN single point with band energies, 2 runs (10 atoms, 75 k-points): 11 s (bands at 48 k-points) and 19 s (bands at 151 k-points) on 4 vCPUs (Intel Xeon 6975P-C).", "r²SCAN single point with band energies (10 atoms, 75 k-points, bands at 33 k-points): 3 s on one H100 GPU.", "r²SCAN+SOC single point with band energies, 2 runs (10 atoms, 48 k-points): 13 s (bands at 11 k-points) and 40 s (with a search for the band edges over many further k-points) on 4 vCPUs.", "Together these used 12 vCPU-minutes and 3 s of an H100."]}}